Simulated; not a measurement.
{"formula": "Co4In", "space_group": "I4/m", "property": "electric field gradients and quadrupole couplings", "method": {"name": "r²SCAN", "program": "dft", "known_error": "In our tests on 74 crystals, none a known magnet or with a U, 83 quadrupole couplings lay typically 10% from the measured ones, but small ones can be far off, and in four salts with nearly degenerate d orbitals Fe's Mössbauer splittings were mostly 1.6 to 3 times too large."}, "notes": ["The gradients are for atoms at rest. Vzz is the tensor's principal value of largest size. A coupling is the size of eQVzz/h, for the isotope's tabulated quadrupole moment Q (Stone, IAEA, INDC(NDS)-0833, 2021).", "Spin–orbit coupling is left out, which can move the gradients at and beside In. In our tests it moved some heavy elements' by next to nothing, and Bi's in Bi₂Se₃ by over half.", "The gradients are those of the magnetic state, whose order, uneven filling of the orbitals or slight distortion can give a site a gradient or an asymmetry that the structure's symmetry forbids. Where it makes a site's atoms differ, the largest is given. An NQR line leaves out the hyperfine field of that order, which would split it.", "The remaining notes are on the crystal's structure and ground state.", "r²SCAN puts the magnetic metals Cr, Fe and Co too low in energy beside many of their compounds, so one that has been made can seem unstable, most of all where that element is among its competing phases.", "r²SCAN can give a metal moments that are too large, or that the real one lacks, and can choose the wrong order."], "caution": "Some of these results are doubtful; see the notes after them.", "values": {"sites": {"Co": {"Vzz_1e21_V_per_m2": -2.04, "asymmetry": 0.85, "isotope": "59Co", "quadrupole_coupling_size_MHz": 20.7, "highest_NQR_line_MHz": 4.09}, "In": {"Vzz_1e21_V_per_m2": -0.13, "asymmetry": 0.0, "Vzz_axis": "along c", "isotope": "115In", "quadrupole_coupling_size_MHz": 2.47, "highest_NQR_line_MHz": 0.412}}}, "structure": {"cell": {"a": 5.865, "c": 3.699}, "sites": [["Co", "8h", 0.1874, 0.4105, 0], ["In", "2a", 0, 0, 0]], "relaxed_in": "r²SCAN", "starting_structure": "a calculated one from the Alexandria database"}, "ground_state": {"method": "r²SCAN", "program": "dft", "energy_above_hull_meV_per_atom": 179, "magnetic_order": "ferromagnetic"}, "notes_on_the_results": {"notes": ["At In, a coarser mesh of k-points changes the gradient by 20%.", "By Löwdin's projections, In's p orbital along the axis of Vzz holds 0.94 electrons, and the two across it 0.98 each on average. These counts move charge from anions to cations, so they compare only between sites with like neighbours, and to about 0.03 electron. In our tests an imbalance of under 0.2 electron followed the gradient poorly.", "At Co, a coarser mesh of k-points may change the gradient by up to a quarter, or by 0.04 × 10²¹ V/m² where it is small.", "Where the asymmetry is near 1, Vzz's sign and axis say little."]}, "run_times": {"this_property": ["r²SCAN single point with electric field gradients, 2 runs (5 atoms, spin-polarised): 35 s (2,916 k-points) and 99 s (6,000 k-points) on 16 vCPUs (Intel Xeon).", "r²SCAN single point (5 atoms, 1,296 k-points, spin-polarised): 1.8 min on 4 vCPUs (Intel Xeon).", "Together these used 43 vCPU-minutes."]}}